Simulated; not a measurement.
{"series": "Loss of NMe2 from Zr(NMe2)ₙ(OH)₄₋ₙ as a radical, in the gas", "what_changes": "the number of NMe2 ligands, n", "about": "These values are gathered from the members' own records, and the series may have further members that aren't given here. A pair of members is compared in the methods that have both. The methods disagree on it if two put it in opposite orders, each by more than any stated margin, and it's otherwise too close to tell if one is within that margin. Signs are counted likewise. A percentage is null where the mean size is within the margin. Agreement between methods doesn't show that they're right.", "quantities": [{"quantity": "the reaction's enthalpy at 298 K, in kJ/mol", "methods_and_checks": ["Single points, in Gaussian bases, on PBE0-D3(BJ) structures, with shared vibrational and spin–orbit terms. CCSD(T) is in a triple-zeta basis, with MP2's correction to quadruple zeta. A member may never have been made. The check that follows covers only the members that are marked as within it. On 30 measured transition metals' bond enthalpies (nearly all to F, Cl or methyl, and none of them to Zr or Hf), ωB97M-V is off by a mean of 18 kJ/mol (4.8%), and passes the marks that were set beforehand."], "members": [{"member": "Zr(NMe2)(OH)3", "ωB97M-V": 352.6, "PBE0-D3(BJ)": 342.7, "r²SCAN-D4": 334.4, "ωB97M(2)": 356.7, "CCSD(T)": 359.0}, {"member": "Zr(NMe2)2(OH)2", "ωB97M-V": 352.7, "PBE0-D3(BJ)": 338.5, "r²SCAN-D4": 327.4, "ωB97M(2)": 355.4, "CCSD(T)": 357.2}, {"member": "Zr(NMe2)3(OH)", "ωB97M-V": 365.3, "PBE0-D3(BJ)": 348.1, "r²SCAN-D4": 338.1, "ωB97M(2)": 368.4, "CCSD(T)": 369.0}, {"member": "Zr(NMe2)4", "ωB97M-V": 367.7, "PBE0-D3(BJ)": 350.6, "r²SCAN-D4": 339.1, "ωB97M(2)": 370.3, "CCSD(T)": 369.7}], "agreement": {"margin": 4.0, "all methods": {"on_each_member's_sign": {"agree": 4, "disagree": 0}, "on_each_pair's_order": {"agree": 3, "disagree": 0, "too_close_to_tell": 3}}, "PBE0-D3(BJ) against ωB97M-V": {"on_each_member's_sign": {"agree": 4, "disagree": 0}, "on_each_pair's_order": {"agree": 4, "disagree": 0, "too_close_to_tell": 2}, "mean_difference": -14.6, "mean_absolute_difference_as_percent_of_the_mean_size": 4.1, "mean_absolute_difference_in_changes_between_members_as_percent_of_their_mean_size": 42.8}, "r²SCAN-D4 against ωB97M-V": {"on_each_member's_sign": {"agree": 4, "disagree": 0}, "on_each_pair's_order": {"agree": 3, "disagree": 0, "too_close_to_tell": 3}, "mean_difference": -24.8, "mean_absolute_difference_as_percent_of_the_mean_size": 6.9, "mean_absolute_difference_in_changes_between_members_as_percent_of_their_mean_size": 57.2}, "ωB97M(2) against ωB97M-V": {"on_each_member's_sign": {"agree": 4, "disagree": 0}, "on_each_pair's_order": {"agree": 4, "disagree": 0, "too_close_to_tell": 2}, "mean_difference": 3.12, "mean_absolute_difference_as_percent_of_the_mean_size": 0.9, "mean_absolute_difference_in_changes_between_members_as_percent_of_their_mean_size": 8.5}, "CCSD(T) against ωB97M-V": {"on_each_member's_sign": {"agree": 4, "disagree": 0}, "on_each_pair's_order": {"agree": 4, "disagree": 0, "too_close_to_tell": 2}, "mean_difference": 4.15, "mean_absolute_difference_as_percent_of_the_mean_size": 1.2, "mean_absolute_difference_in_changes_between_members_as_percent_of_their_mean_size": 24.2}}}, {"quantity": "the length of the bond that breaks, in Å", "methods_and_checks": ["Relaxed in PBE0-D3(BJ), in the DFT code. On 33 measured gas-phase bond lengths, PBE0-D3(BJ) is off by a mean of 0.009 Å (0.5%), and passes the marks that were set beforehand."], "members": [{"member": "Zr(NMe2)(OH)3", "PBE0-D3(BJ)": 2.031}, {"member": "Zr(NMe2)2(OH)2", "PBE0-D3(BJ)": 2.044}, {"member": "Zr(NMe2)3(OH)", "PBE0-D3(BJ)": 2.043}, {"member": "Zr(NMe2)4", "PBE0-D3(BJ)": 2.056}]}]}